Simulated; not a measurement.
{"formula": "Ca2Rh5Ge4", "space_group": "Fmmm", "property": "Bader charges", "method": {"name": "r²SCAN, with Bader's analysis of the density", "program": "our DFT code", "known_error": "In our tests on over 100 crystals, our DFT code's and VASP's mean charges of an element differed by 0.01 e in the median, and by about 0.3 e at most, in perchlorates, where our DFT code's match a calculation with all the electrons."}, "notes": ["Sites are numbered by element in the order of the structure's list, and are given only where an element's atoms differ by 0.05 e or more.", "A Bader charge is not an oxidation state: in a salt it's usually smaller, and in an alloy it also counts how the atoms share the space.", "Our own script averages the atoms' charges, and gives any maximum of the density on a bond between two like atoms of a non-metal or metalloid to those atoms.", "Electrons between the atoms, as in an electride, count as an atom's unless the density has a maximum there."], "values": {"mean_charges_e": {"Ca": 1.46, "Rh": -0.7, "Ge": 0.15}, "charges_of_unlike_sites_e": {"Rh1": -0.72, "Rh2": -0.63, "Rh3": -0.77}, "mean_basin_volumes_Å3": {"Ca": 14.2, "Rh": 20.7, "Ge": 16.8}}, "structure": {"cell": {"a": 5.694, "b": 9.779, "c": 14.312}, "sites": [["Ca", "8i", 0, 0, 0.3751], ["Rh", "4a", 0, 0, 0], ["Rh", "8e", 0.25, 0.25, 0], ["Rh", "8f", 0.25, 0.25, 0.25], ["Ge", "16m", 0, 0.1593, 0.1294]], "relaxed_in": "r²SCAN", "starting_structure": "a calculated one from the Alexandria database"}, "ground_state": {"method": "r²SCAN", "program": "our DFT code", "energy_above_hull_meV_per_atom": 64, "magnetic_order": "none"}, "run_times": {"this_property": ["Our DFT code, r²SCAN single point with Bader charges (11 atoms, 448 k-points): 29 s on 4 vCPUs (AMD EPYC)."]}}